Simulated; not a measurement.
{"formula": "Mg6NiCoO8", "space_group": "P4/mmm", "property": "relaxed structure and formation energy", "method": {"name": "r²SCAN+U (U = 2.4 eV on Ni and 2.3 eV on Co)", "program": "dft", "known_error": "On oxides and halides with a U in our tests, it missed measured formation enthalpies by 0.03 eV per atom and volumes by 1% on average. Its competing phases and elements may have used any of our builds. Put on one zero, their energies agreed within 0.13 meV per atom in nine of ten, but about one magnetic run in fifty ended in another state."}, "notes": ["A learned potential took the relaxation's first steps, and DFT finished it. No distortion of lower symmetry was looked for, except any that an order of spins or orbitals brings, so the crystal may be unstable against one.", "The hull is built from a list of measured and predicted phases of these elements, in the same method. Most of those were relaxed by a learned potential and then loosely by DFT, which in a few left the potential's cell as it was.", "The energies of the metals with a U, and of O₂, F₂ and Cl₂, each have a shift that is fitted to measured formation enthalpies.", "A label such as Mg1 counts that element's sites, in the structure's order.", "The formation energy is relative to hcp Mg, Ni's fitted energy, Co's fitted energy and O₂'s fitted energy.", "In our tests on oxides, the gap in r²SCAN with a U missed measured ones by 0.5 eV on average, and was about as often too wide as too narrow.", "r²SCAN+U can choose the wrong magnetic order, or give one to a crystal that really has none."], "caution": "Some of these results are doubtful; see the notes after them.", "values": {"formation_energy_eV_per_atom": -2.597, "energy_above_hull_meV_per_atom": 5, "band_gap_eV": 3.38, "density_g_per_cm3": 4.36, "volume_Å3_per_atom": 9.32, "magnetic_order": "antiferromagnetic", "kind_of_order_is_decided_in_this_method": true, "net_moment_μB_per_formula_unit": 0.0, "dimensions_of_bonding": 3, "is_polar": false, "nearest_neighbours_Å": {"Mg–O": 2.08, "Ni–O": 2.1, "Co–O": 2.11}, "neighbours": {"Mg1, Mg2 and Mg3": "6 O at 2.08 to 2.12 Å [MgO₆ octahedron]", "Ni": "6 O (2 at 2.10 and 4 at 2.11 Å) [NiO₆ octahedron]", "Co": "6 O (4 at 2.11 and 2 at 2.12 Å) [CoO₆ octahedron]", "O1": "2 Mg at 2.09 Å, 2 Ni at 2.11 Å and 2 Co at 2.11 Å", "O2": "6 Mg (4 at 2.11 and 2 at 2.12 Å)", "O3": "1 Ni at 2.10 Å and 5 Mg at 2.11 Å", "O4": "5 Mg (1 at 2.08 and 4 at 2.11 Å) and 1 Co at 2.12 Å"}, "shortest_distances_of_other_pairs_Å": {"Mg–Ni": 2.97, "Mg–Co": 2.97, "Mg–Mg": 2.98, "Ni–Co": 2.98}, "lowest_mixture_of_other_formulas": [{"formula": "Mg3CoO4", "space_group": "Pm-3m", "share_of_atoms": 0.5, "formation_energy_eV_per_atom": -2.597, "structure_is_from": "the Materials Project"}, {"formula": "Mg3NiO4", "space_group": "Pm-3m", "share_of_atoms": 0.5, "formation_energy_eV_per_atom": -2.607, "structure_is_from": "the Materials Project"}], "energy_above_that_mixture_meV_per_atom": 5}, "structure": {"cell": {"a": 4.21, "c": 8.411}, "sites": [["Mg", "1a", 0, 0, 0], ["Mg", "1c", 0.5, 0.5, 0], ["Mg", "4i", 0, 0.5, 0.2516], ["Ni", "1b", 0, 0, 0.5], ["Co", "1d", 0.5, 0.5, 0.5], ["O", "2e", 0, 0.5, 0.5], ["O", "2f", 0, 0.5, 0], ["O", "2g", 0, 0, 0.2504], ["O", "2h", 0.5, 0.5, 0.2474]], "relaxed_in": "r²SCAN+U (U = 2.4 eV on Ni and 2.3 eV on Co)", "before_relaxation": {"source": "a calculated one from the Materials Project", "space_group": "P4/mmm", "cell": {"a": 4.248, "c": 8.531}, "sites": [["Mg", "1a", 0, 0, 0], ["Mg", "1c", 0.5, 0.5, 0], ["Mg", "4i", 0, 0.5, 0.2521], ["Ni", "1b", 0, 0, 0.5], ["Co", "1d", 0.5, 0.5, 0.5], ["O", "2e", 0, 0.5, 0.5], ["O", "2f", 0, 0.5, 0], ["O", "2g", 0, 0, 0.2497], ["O", "2h", 0.5, 0.5, 0.2485]]}}, "notes_on_the_results": {"notes": ["Through its 6 O, Mg1 shares edges with 12 Mg, and corners with 4 Mg (Mg–O–Mg 180°) and 2 Ni. Through its 6 O, Mg2 shares edges with 12 Mg, and corners with 4 Mg (Mg–O–Mg 180°) and 2 Co. Through its 6 O, Mg3 shares edges with 8 Mg, 2 Ni and 2 Co, and corners with 6 Mg (Mg–O–Mg 178 to 180°). Through its 6 O, Ni shares edges with 8 Mg and 4 Co, and corners with 2 Mg and 4 Ni (Ni–O–Ni 180°). Through its 6 O, Co shares edges with 8 Mg and 4 Ni, and corners with 2 Mg and 4 Co (Co–O–Co 180°).", "Another structure of this formula, one from the Materials Project in space group P4/mmm too but with its atoms arranged differently, lies 5 meV per atom below the crystal. That structure has a formation energy of −2.603 eV per atom and 9.3 Å³ per atom, and is listed with 16 atoms in its primitive cell. On its own mesh of k-points, that structure's gap is 3.4 eV in r²SCAN+U (a full calculation may find another magnetic order, and a gap that differs by about 1 eV).", "Occupations of the d shells' natural orbitals, out of 1 for each spin, with U = 2.3 eV on Co and 2.4 eV on Ni: Ni, majority 1.00 × 4, 0.99 and minority 1.00 × 3, 0.16 × 2; Co, majority 1.00 × 4, 0.99 and minority 0.99 × 2, 0.14, 0.13, 0.05.", "The electrons with a U may settle in several states, and this is the lowest that a search found in this cell. The orbitals with a U have less symmetry than the starting structure, and the atoms were free to follow.", "Whether the band gap is direct is left open, since the calculated cell, of 32 atoms, is nearly 16 copies of a smaller one, whose bands it folds together."]}, "run_times": {"relaxation_and_ground_state": ["The learned potential PET-OMat, first guess at the structure, which DFT may not use (16 atoms): 11 s on 4 vCPUs (AMD EPYC).", "r²SCAN+U single point (16 atoms, 64 k-points, spin-polarised): 20 s on 4 vCPUs (AMD EPYC).", "r²SCAN+U search for the lowest filling of the orbitals, 2 runs (spin-polarised, light settings): 16 s (32 atoms, 8 k-points) and 2.6 min (16 atoms, 18 k-points) on 4 vCPUs (AMD EPYC).", "r²SCAN+U single point, 8 runs: from 9 s (16 atoms, 64 k-points, light settings) to 25 s (16 atoms, 64 k-points, spin-polarised) on 4 vCPUs (AMD EPYC), summing to 2.1 min.", "r²SCAN+U single point, 7 runs (spin-polarised, light settings): from 8 s (32 atoms, 32 k-points) to 20 s (64 atoms, 16 k-points) on 16 vCPUs (AMD EPYC), summing to 89 s.", "r²SCAN+U relaxation (16 atoms, 64 k-points, spin-polarised, 5 steps): 25 s on 4 vCPUs (AMD EPYC).", "r²SCAN+U relaxation, 3 runs (spin-polarised): from 17 s (16 atoms, 300 k-points, 2 steps) to 37 s (32 atoms, 140 k-points, 5 steps) on 16 vCPUs (AMD EPYC), summing to 76 s.", "r²SCAN+U single point with band energies, 2 runs (32 atoms, 140 k-points, spin-polarised): 28 s (bands at 34 k-points) and 62 s (bands at 96 k-points) on 16 vCPUs (AMD EPYC).", "Together these used 92 vCPU-minutes."]}}